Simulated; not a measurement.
{"formula": "SnSe", "space_group": "Pnma", "property": "point defect", "of": {"defect": "Se on Sn's site"}, "method": {"name": "HSE06 supercell at one k-point, with the atoms held where r²SCAN+rVV10 left them after a search in PBEsol, and corrected for its size", "program": "VASP 6.6.1, with our DFT code for the band gap and the permittivities, and pydefect 0.10.1 for the correction"}, "notes": ["Charges from +2 to 0 were calculated, in a supercell of 48 atoms whose images lie 10.0 Å apart. There, at one mean-value k-point, away from Γ, VASP relaxed eleven defect structures with PBEsol, and then, with r²SCAN+rVV10, the best at each charge that the defect held. A relaxation stops, often at its first step in the second functional, once it is predicted to gain under 4 meV more in the first or 8 meV in the second, and that gain is counted. One that runs out of steps may have up to 50 meV left. The size correction (after Kumagai and Oba) uses a static permittivity of 26 to 37 by axis.", "Only the nearest neighbours are listed, so longer bonds may be left out."], "caution": "Some of these results are doubtful; see the notes after them.", "structure": {"cell": {"a": 11.528, "b": 4.121, "c": 4.577}, "sites": [["Sn", "4c", 0.1179, 0.25, 0.1162], ["Se", "4c", 0.3536, 0.25, 0.0145]], "relaxed_in": "r²SCAN+rVV10", "starting_structure": "a calculated one from the Open Quantum Materials Database"}, "values": {"host_band_gap_eV": 1.04, "stable_charges": [0], "further_charges_may_be_stable": true, "transition_levels": []}, "ground_state": {"method": "r²SCAN+rVV10", "program": "our DFT code", "energy_above_hull_meV_per_atom": 0, "magnetic_order": "none"}, "notes_on_the_results": {"notes": ["VASP then ran HSE06 on one of the defect's structures and on the perfect cell, with the atoms held. Those are the states that were stable in r²SCAN or might become so, and the hybrid hasn't tested any other charge. The valence-band top is the perfect cell's highest level, moved by r²SCAN's step from its k-point to the true top, and the gap of 1.0 eV is HSE06's by our DFT code. These values leave out spin–orbit coupling, which narrows the ground state's gap by 0.03 eV.", "The defect is neutral at every Fermi level, with no level found in the gap. No positive state was found to be stable in the gap. No negative state was found to be stable in the gap.", "Counting from the valence-band top, the study from r²SCAN+rVV10's energies, in the same gap, has no level in the gap.", "At a charge of 0, it has 2 Se at 2.37 to 2.40 Å, where Sn had 3 Se at 2.77 Å (of which 1 Se is now 3.35 Å away), and lies 0.6 Å off the site.", "No run was made at a negative charge, since the search stops where PBEsol shows no level of the defect's own for more electrons, so such a state isn't ruled out.", "The remaining notes are on the crystal's structure and ground state.", "The crystal's relaxation began in space group Pmc2_1 with 8 atoms in the primitive cell, and ended within 0.03 Å of the higher symmetry of space group Pnma.", "At its size, the gap in r²SCAN+rVV10 is typically 20 to 40% too narrow, by our tests, and can be under half the real one."], "on_the_method": {"known_error": "This sort of defect wasn't checked systematically, but donors' levels deeper than 0.1 eV were 0.3 eV from measured ones on average, and anion vacancies' 0.5 eV."}}, "run_times": {"this_property": ["Our DFT code, r²SCAN single point, 2 runs (8 atoms): 8 s (48 k-points) and 13 s (192 k-points) on 4 vCPUs (AMD EPYC).", "Our DFT code, r²SCAN single point with band energies, 3 runs (8 atoms, 48 k-points): from 11 s (bands at 27 k-points) to 17 s (bands at 50 k-points) on 4 vCPUs (AMD EPYC), summing to 45 s.", "Our DFT code, HSE06 single point with band energies (8 atoms, 72 k-points, bands at 5 k-points): 94 s on 16 vCPUs (AMD EPYC).", "Our DFT code, r²SCAN single point with band energies (8 atoms, 96 k-points, bands at 4 k-points): 16 s on 4 vCPUs (Intel Xeon).", "Our DFT code, r²SCAN DFPT Γ-point phonons, permittivity and Born charges with their ground state (8 atoms, 100 k-points, 440-point k-mesh for the density and further k-points of its own for the field's response): 2.2 min on 16 vCPUs (AMD EPYC).", "pydefect, finite-size charge corrections, 5 runs: 2 to 3 s each on 4 vCPUs (AMD EPYC), summing to 14 s.", "Its runs, timed or not, include those on the perfect crystal, and the semilocal search for the defect's structures."]}}